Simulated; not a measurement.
{"series": "on Si(100)-(2×1), with one OH and one H on each dimer, and every OH on the same side of the row: a precursor of Si binds at O–H and loses Cl as HCl", "what_changes": "the rest of the precursor", "about": "These values are gathered from the members' own records, and the series may have further members that aren't given here. A pair of members is compared in the methods that have both. The methods disagree on it if two put it in opposite orders, each by more than any stated margin, and it's otherwise too close to tell if one is within that margin. Signs are counted likewise. A percentage is null where the mean size is within the margin. Agreement between methods doesn't show that they're right.", "quantities": [{"quantity": "the barrier from the lowest earlier minimum on the surface to the saddle, in eV", "methods_and_checks": ["Plane-wave PAW DFT on slabs in VASP 6.6.1, with no zero-point terms. A learned potential proposed the structures, r²SCAN+rVV10 converged them, and any other method is a single point on those. This sort of step missed our check against measurements. Against 4 measured apparent activation energies, of silanes with silica's OH and of water with Al–CH₃, with zero-point terms added, r²SCAN+rVV10 was off by 0.27 eV on average (31% of their mean size), and too low in 2. On the same structures the error was 0.26 eV (30%) in HSE06-D3(BJ), 0.28 eV (33%) in rev-vdW-DF2, 0.48 eV (56%) in RPBE. Of 5 differences over 0.3 eV between those cases, r²SCAN+rVV10 had the right sign in 3, and was off by 0.45 eV (55%) on average. One reference was measured in supercritical CO₂, and one is our slope through two measured rates. No barrier of a metal precursor, or on a nitride, was checked. As a rough test of energies, one molecule's ligand exchanges in r²SCAN+rVV10 released this share of a whole cycle's measured heat, which includes the film's condensation: 72% for Al₂O₃. These checks, and any counts of repeated searches, are from calculations in our DFT code, another code. On our DFT code's structures for 81 cases, VASP's barriers and energies differed from that code's by a mean 0.016 eV in r²SCAN+rVV10 (1.4% of their mean size), by 0.009 eV or less in HSE06-D3(BJ) and RPBE (under 1%), and by 0.031 eV in rev-vdW-DF2 (3%). In the 38 quickest of 64 cases that were repeated whole, r²SCAN+rVV10's values differed by a median 0.013 eV (1%). But three of those searches ended with another path or site, and had values up to fourfold, or 1.5 eV, apart. RPBE has no dispersion term, so can put a state that dispersion binds, as it does a large adsorbed molecule, far too high. The methods' agreement is therefore also counted without it. A value “on a cluster” is a hybrid's on the slab, corrected to the named method on a cluster that is cut from it, and so isn't independent of that hybrid's."], "members": [{"member": "SiCl₄", "r²SCAN+rVV10": 0.57, "CCSD(T) on a cluster": 0.64, "HSE06-D3(BJ)": 0.56, "rev-vdW-DF2": 0.51, "RPBE": 1.08, "ωB97M-V on a cluster": 0.58}, {"member": "SiH₂Cl₂", "r²SCAN+rVV10": 0.45, "CCSD(T) on a cluster": 0.55, "HSE06-D3(BJ)": 0.48, "rev-vdW-DF2": 0.44, "RPBE": 0.71, "ωB97M-V on a cluster": 0.5}, {"member": "Si₂Cl₆", "note": "Its value was withheld."}], "agreement": {"margin": 0.03, "all methods but CCSD(T) on a cluster and RPBE and ωB97M-V on a cluster": {"on_each_member's_sign": {"agree": 2, "disagree": 0}, "on_each_pair's_order": {"agree": 1, "disagree": 0}}, "all methods": {"on_each_member's_sign": {"agree": 2, "disagree": 0}, "on_each_pair's_order": {"agree": 1, "disagree": 0}}, "HSE06-D3(BJ) against r²SCAN+rVV10": {"on_each_member's_sign": {"agree": 2, "disagree": 0}, "on_each_pair's_order": {"agree": 1, "disagree": 0}, "mean_difference": 0.01, "mean_absolute_difference_as_percent_of_the_mean_size": 3.9, "mean_absolute_difference_in_changes_between_members_as_percent_of_their_mean_size": 33.3}, "rev-vdW-DF2 against r²SCAN+rVV10": {"on_each_member's_sign": {"agree": 2, "disagree": 0}, "on_each_pair's_order": {"agree": 1, "disagree": 0}, "mean_difference": -0.035, "mean_absolute_difference_as_percent_of_the_mean_size": 6.9, "mean_absolute_difference_in_changes_between_members_as_percent_of_their_mean_size": 41.7}, "CCSD(T) on a cluster against r²SCAN+rVV10": {"on_each_member's_sign": {"agree": 2, "disagree": 0}, "on_each_pair's_order": {"agree": 1, "disagree": 0}, "mean_difference": 0.085, "mean_absolute_difference_as_percent_of_the_mean_size": 16.7, "mean_absolute_difference_in_changes_between_members_as_percent_of_their_mean_size": 25.0}, "RPBE against r²SCAN+rVV10": {"on_each_member's_sign": {"agree": 2, "disagree": 0}, "on_each_pair's_order": {"agree": 1, "disagree": 0}, "mean_difference": 0.385, "mean_absolute_difference_as_percent_of_the_mean_size": 75.5, "mean_absolute_difference_in_changes_between_members_as_percent_of_their_mean_size": 208.3}, "ωB97M-V on a cluster against r²SCAN+rVV10": {"on_each_member's_sign": {"agree": 2, "disagree": 0}, "on_each_pair's_order": {"agree": 1, "disagree": 0}, "mean_difference": 0.03, "mean_absolute_difference_as_percent_of_the_mean_size": 5.9, "mean_absolute_difference_in_changes_between_members_as_percent_of_their_mean_size": 33.3}}}, {"quantity": "the largest rise on the whole way from the reactants to the products, any desorption included, in eV", "methods_and_checks": ["Plane-wave PAW DFT on slabs in VASP 6.6.1, with no zero-point terms. A learned potential proposed the structures, r²SCAN+rVV10 converged them, and any other method is a single point on those. This sort of step missed our check against measurements. Against 4 measured apparent activation energies, of silanes with silica's OH and of water with Al–CH₃, with zero-point terms added, r²SCAN+rVV10 was off by 0.27 eV on average (31% of their mean size), and too low in 2. On the same structures the error was 0.26 eV (30%) in HSE06-D3(BJ), 0.28 eV (33%) in rev-vdW-DF2, 0.48 eV (56%) in RPBE. Of 5 differences over 0.3 eV between those cases, r²SCAN+rVV10 had the right sign in 3, and was off by 0.45 eV (55%) on average. One reference was measured in supercritical CO₂, and one is our slope through two measured rates. No barrier of a metal precursor, or on a nitride, was checked. As a rough test of energies, one molecule's ligand exchanges in r²SCAN+rVV10 released this share of a whole cycle's measured heat, which includes the film's condensation: 72% for Al₂O₃. These checks, and any counts of repeated searches, are from calculations in our DFT code, another code. On our DFT code's structures for 81 cases, VASP's barriers and energies differed from that code's by a mean 0.016 eV in r²SCAN+rVV10 (1.4% of their mean size), by 0.009 eV or less in HSE06-D3(BJ) and RPBE (under 1%), and by 0.031 eV in rev-vdW-DF2 (3%). In the 38 quickest of 64 cases that were repeated whole, r²SCAN+rVV10's values differed by a median 0.013 eV (1%). But three of those searches ended with another path or site, and had values up to fourfold, or 1.5 eV, apart. RPBE has no dispersion term, so can put a state that dispersion binds, as it does a large adsorbed molecule, far too high. The methods' agreement is therefore also counted without it. A value “on a cluster” is a hybrid's on the slab, corrected to the named method on a cluster that is cut from it, and so isn't independent of that hybrid's."], "members": [{"member": "SiCl₄", "r²SCAN+rVV10": 0.57, "CCSD(T) on a cluster": 0.64, "HSE06-D3(BJ)": 0.56, "rev-vdW-DF2": 0.51, "RPBE": 1.32, "ωB97M-V on a cluster": 0.58}, {"member": "SiH₂Cl₂", "r²SCAN+rVV10": 0.45, "CCSD(T) on a cluster": 0.55, "HSE06-D3(BJ)": 0.48, "rev-vdW-DF2": 0.44, "RPBE": 0.91, "ωB97M-V on a cluster": 0.5}, {"member": "Si₂Cl₆", "note": "Its value was withheld."}], "agreement": {"margin": 0.03, "all methods but CCSD(T) on a cluster and RPBE and ωB97M-V on a cluster": {"on_each_member's_sign": {"agree": 2, "disagree": 0}, "on_each_pair's_order": {"agree": 1, "disagree": 0}}, "all methods": {"on_each_member's_sign": {"agree": 2, "disagree": 0}, "on_each_pair's_order": {"agree": 1, "disagree": 0}}, "HSE06-D3(BJ) against r²SCAN+rVV10": {"on_each_member's_sign": {"agree": 2, "disagree": 0}, "on_each_pair's_order": {"agree": 1, "disagree": 0}, "mean_difference": 0.01, "mean_absolute_difference_as_percent_of_the_mean_size": 3.9, "mean_absolute_difference_in_changes_between_members_as_percent_of_their_mean_size": 33.3}, "rev-vdW-DF2 against r²SCAN+rVV10": {"on_each_member's_sign": {"agree": 2, "disagree": 0}, "on_each_pair's_order": {"agree": 1, "disagree": 0}, "mean_difference": -0.035, "mean_absolute_difference_as_percent_of_the_mean_size": 6.9, "mean_absolute_difference_in_changes_between_members_as_percent_of_their_mean_size": 41.7}, "CCSD(T) on a cluster against r²SCAN+rVV10": {"on_each_member's_sign": {"agree": 2, "disagree": 0}, "on_each_pair's_order": {"agree": 1, "disagree": 0}, "mean_difference": 0.085, "mean_absolute_difference_as_percent_of_the_mean_size": 16.7, "mean_absolute_difference_in_changes_between_members_as_percent_of_their_mean_size": 25.0}, "RPBE against r²SCAN+rVV10": {"on_each_member's_sign": {"agree": 2, "disagree": 0}, "on_each_pair's_order": {"agree": 1, "disagree": 0}, "mean_difference": 0.605, "mean_absolute_difference_as_percent_of_the_mean_size": 118.6, "mean_absolute_difference_in_changes_between_members_as_percent_of_their_mean_size": 241.7}, "ωB97M-V on a cluster against r²SCAN+rVV10": {"on_each_member's_sign": {"agree": 2, "disagree": 0}, "on_each_pair's_order": {"agree": 1, "disagree": 0}, "mean_difference": 0.03, "mean_absolute_difference_as_percent_of_the_mean_size": 5.9, "mean_absolute_difference_in_changes_between_members_as_percent_of_their_mean_size": 33.3}}}, {"quantity": "the saddle's energy from the gas, in eV", "methods_and_checks": ["Plane-wave PAW DFT on slabs in VASP 6.6.1, with no zero-point terms. A learned potential proposed the structures, r²SCAN+rVV10 converged them, and any other method is a single point on those. This sort of step missed our check against measurements. Against 4 measured apparent activation energies, of silanes with silica's OH and of water with Al–CH₃, with zero-point terms added, r²SCAN+rVV10 was off by 0.27 eV on average (31% of their mean size), and too low in 2. On the same structures the error was 0.26 eV (30%) in HSE06-D3(BJ), 0.28 eV (33%) in rev-vdW-DF2, 0.48 eV (56%) in RPBE. Of 5 differences over 0.3 eV between those cases, r²SCAN+rVV10 had the right sign in 3, and was off by 0.45 eV (55%) on average. One reference was measured in supercritical CO₂, and one is our slope through two measured rates. No barrier of a metal precursor, or on a nitride, was checked. As a rough test of energies, one molecule's ligand exchanges in r²SCAN+rVV10 released this share of a whole cycle's measured heat, which includes the film's condensation: 72% for Al₂O₃. These checks, and any counts of repeated searches, are from calculations in our DFT code, another code. On our DFT code's structures for 81 cases, VASP's barriers and energies differed from that code's by a mean 0.016 eV in r²SCAN+rVV10 (1.4% of their mean size), by 0.009 eV or less in HSE06-D3(BJ) and RPBE (under 1%), and by 0.031 eV in rev-vdW-DF2 (3%). In the 38 quickest of 64 cases that were repeated whole, r²SCAN+rVV10's values differed by a median 0.013 eV (1%). But three of those searches ended with another path or site, and had values up to fourfold, or 1.5 eV, apart. RPBE has no dispersion term, so can put a state that dispersion binds, as it does a large adsorbed molecule, far too high. The methods' agreement is therefore also counted without it. A value “on a cluster” is a hybrid's on the slab, corrected to the named method on a cluster that is cut from it, and so isn't independent of that hybrid's."], "members": [{"member": "SiCl₄", "r²SCAN+rVV10": 0.2, "CCSD(T) on a cluster": 0.23, "HSE06-D3(BJ)": 0.13, "rev-vdW-DF2": 0.15, "RPBE": 1.32, "ωB97M-V on a cluster": 0.16}, {"member": "SiH₂Cl₂", "r²SCAN+rVV10": -0.03, "CCSD(T) on a cluster": 0.01, "HSE06-D3(BJ)": -0.08, "rev-vdW-DF2": -0.05, "RPBE": 0.91, "ωB97M-V on a cluster": -0.07}, {"member": "Si₂Cl₆", "note": "Its value was withheld."}], "agreement": {"margin": 0.03, "all methods but CCSD(T) on a cluster and RPBE and ωB97M-V on a cluster": {"on_each_member's_sign": {"agree": 1, "disagree": 0, "too_close_to_tell": 1}, "on_each_pair's_order": {"agree": 1, "disagree": 0}}, "all methods": {"on_each_member's_sign": {"agree": 1, "disagree": 1}, "on_each_pair's_order": {"agree": 1, "disagree": 0}}, "HSE06-D3(BJ) against r²SCAN+rVV10": {"on_each_member's_sign": {"agree": 1, "disagree": 0, "too_close_to_tell": 1}, "on_each_pair's_order": {"agree": 1, "disagree": 0}, "mean_difference": -0.06, "mean_absolute_difference_as_percent_of_the_mean_size": 52.2, "mean_absolute_difference_in_changes_between_members_as_percent_of_their_mean_size": 8.7}, "rev-vdW-DF2 against r²SCAN+rVV10": {"on_each_member's_sign": {"agree": 1, "disagree": 0, "too_close_to_tell": 1}, "on_each_pair's_order": {"agree": 1, "disagree": 0}, "mean_difference": -0.035, "mean_absolute_difference_as_percent_of_the_mean_size": 30.4, "mean_absolute_difference_in_changes_between_members_as_percent_of_their_mean_size": 13.0}, "CCSD(T) on a cluster against r²SCAN+rVV10": {"on_each_member's_sign": {"agree": 1, "disagree": 0, "too_close_to_tell": 1}, "on_each_pair's_order": {"agree": 1, "disagree": 0}, "mean_difference": 0.035, "mean_absolute_difference_as_percent_of_the_mean_size": 30.4, "mean_absolute_difference_in_changes_between_members_as_percent_of_their_mean_size": 4.3}, "RPBE against r²SCAN+rVV10": {"on_each_member's_sign": {"agree": 1, "disagree": 0, "too_close_to_tell": 1}, "on_each_pair's_order": {"agree": 1, "disagree": 0}, "mean_difference": 1.03, "mean_absolute_difference_as_percent_of_the_mean_size": 895.7, "mean_absolute_difference_in_changes_between_members_as_percent_of_their_mean_size": 78.3}, "ωB97M-V on a cluster against r²SCAN+rVV10": {"on_each_member's_sign": {"agree": 1, "disagree": 0, "too_close_to_tell": 1}, "on_each_pair's_order": {"agree": 1, "disagree": 0}, "mean_difference": -0.04, "mean_absolute_difference_as_percent_of_the_mean_size": 34.8, "mean_absolute_difference_in_changes_between_members_as_percent_of_their_mean_size": 0.0}}}, {"quantity": "the adsorption energy, in eV", "methods_and_checks": ["Plane-wave PAW DFT on slabs in VASP 6.6.1, with no zero-point terms. A learned potential proposed the structures, r²SCAN+rVV10 converged them, and any other method is a single point on those. This sort of step missed our check against measurements. Against 4 measured apparent activation energies, of silanes with silica's OH and of water with Al–CH₃, with zero-point terms added, r²SCAN+rVV10 was off by 0.27 eV on average (31% of their mean size), and too low in 2. On the same structures the error was 0.26 eV (30%) in HSE06-D3(BJ), 0.28 eV (33%) in rev-vdW-DF2, 0.48 eV (56%) in RPBE. Of 5 differences over 0.3 eV between those cases, r²SCAN+rVV10 had the right sign in 3, and was off by 0.45 eV (55%) on average. One reference was measured in supercritical CO₂, and one is our slope through two measured rates. No barrier of a metal precursor, or on a nitride, was checked. As a rough test of energies, one molecule's ligand exchanges in r²SCAN+rVV10 released this share of a whole cycle's measured heat, which includes the film's condensation: 72% for Al₂O₃. These checks, and any counts of repeated searches, are from calculations in our DFT code, another code. On our DFT code's structures for 81 cases, VASP's barriers and energies differed from that code's by a mean 0.016 eV in r²SCAN+rVV10 (1.4% of their mean size), by 0.009 eV or less in HSE06-D3(BJ) and RPBE (under 1%), and by 0.031 eV in rev-vdW-DF2 (3%). In the 38 quickest of 64 cases that were repeated whole, r²SCAN+rVV10's values differed by a median 0.013 eV (1%). But three of those searches ended with another path or site, and had values up to fourfold, or 1.5 eV, apart. RPBE has no dispersion term, so can put a state that dispersion binds, as it does a large adsorbed molecule, far too high. The methods' agreement is therefore also counted without it. A value “on a cluster” is a hybrid's on the slab, corrected to the named method on a cluster that is cut from it, and so isn't independent of that hybrid's."], "members": [{"member": "SiCl₄", "r²SCAN+rVV10": -0.37, "CCSD(T) on a cluster": -0.41, "HSE06-D3(BJ)": -0.42, "rev-vdW-DF2": -0.36, "RPBE": 0.25, "ωB97M-V on a cluster": -0.43}, {"member": "SiH₂Cl₂", "r²SCAN+rVV10": -0.48, "CCSD(T) on a cluster": -0.54, "HSE06-D3(BJ)": -0.56, "rev-vdW-DF2": -0.49, "RPBE": 0.19, "ωB97M-V on a cluster": -0.56}, {"member": "Si₂Cl₆", "note": "Its own record lists a doubt.", "r²SCAN+rVV10": -0.65, "CCSD(T) on a cluster": -0.72, "HSE06-D3(BJ)": -0.74, "rev-vdW-DF2": -0.63, "RPBE": 0.64, "ωB97M-V on a cluster": -0.78}], "agreement": {"margin": 0.03, "all methods but CCSD(T) on a cluster and RPBE and ωB97M-V on a cluster": {"on_each_member's_sign": {"agree": 3, "disagree": 0}, "on_each_pair's_order": {"agree": 3, "disagree": 0}}, "all methods": {"on_each_member's_sign": {"agree": 0, "disagree": 3}, "on_each_pair's_order": {"agree": 1, "disagree": 2}}, "HSE06-D3(BJ) against r²SCAN+rVV10": {"on_each_member's_sign": {"agree": 3, "disagree": 0}, "on_each_pair's_order": {"agree": 3, "disagree": 0}, "mean_difference": -0.0733, "mean_absolute_difference_as_percent_of_the_mean_size": 14.7, "mean_absolute_difference_in_changes_between_members_as_percent_of_their_mean_size": 14.3}, "rev-vdW-DF2 against r²SCAN+rVV10": {"on_each_member's_sign": {"agree": 3, "disagree": 0}, "on_each_pair's_order": {"agree": 3, "disagree": 0}, "mean_difference": 0.00667, "mean_absolute_difference_as_percent_of_the_mean_size": 2.7, "mean_absolute_difference_in_changes_between_members_as_percent_of_their_mean_size": 10.7}, "CCSD(T) on a cluster against r²SCAN+rVV10": {"on_each_member's_sign": {"agree": 3, "disagree": 0}, "on_each_pair's_order": {"agree": 3, "disagree": 0}, "mean_difference": -0.0567, "mean_absolute_difference_as_percent_of_the_mean_size": 11.3, "mean_absolute_difference_in_changes_between_members_as_percent_of_their_mean_size": 10.7}, "RPBE against r²SCAN+rVV10": {"on_each_member's_sign": {"agree": 0, "disagree": 3}, "on_each_pair's_order": {"agree": 1, "disagree": 2}, "mean_difference": 0.86, "mean_absolute_difference_as_percent_of_the_mean_size": 172.0, "mean_absolute_difference_in_changes_between_members_as_percent_of_their_mean_size": 239.3}, "ωB97M-V on a cluster against r²SCAN+rVV10": {"on_each_member's_sign": {"agree": 3, "disagree": 0}, "on_each_pair's_order": {"agree": 3, "disagree": 0}, "mean_difference": -0.09, "mean_absolute_difference_as_percent_of_the_mean_size": 18.0, "mean_absolute_difference_in_changes_between_members_as_percent_of_their_mean_size": 25.0}}}, {"quantity": "the reaction energy, in eV", "methods_and_checks": ["Plane-wave PAW DFT on slabs in VASP 6.6.1, with no zero-point terms. A learned potential proposed the structures, r²SCAN+rVV10 converged them, and any other method is a single point on those. This sort of step missed our check against measurements. Against 4 measured apparent activation energies, of silanes with silica's OH and of water with Al–CH₃, with zero-point terms added, r²SCAN+rVV10 was off by 0.27 eV on average (31% of their mean size), and too low in 2. On the same structures the error was 0.26 eV (30%) in HSE06-D3(BJ), 0.28 eV (33%) in rev-vdW-DF2, 0.48 eV (56%) in RPBE. Of 5 differences over 0.3 eV between those cases, r²SCAN+rVV10 had the right sign in 3, and was off by 0.45 eV (55%) on average. One reference was measured in supercritical CO₂, and one is our slope through two measured rates. No barrier of a metal precursor, or on a nitride, was checked. As a rough test of energies, one molecule's ligand exchanges in r²SCAN+rVV10 released this share of a whole cycle's measured heat, which includes the film's condensation: 72% for Al₂O₃. These checks, and any counts of repeated searches, are from calculations in our DFT code, another code. On our DFT code's structures for 81 cases, VASP's barriers and energies differed from that code's by a mean 0.016 eV in r²SCAN+rVV10 (1.4% of their mean size), by 0.009 eV or less in HSE06-D3(BJ) and RPBE (under 1%), and by 0.031 eV in rev-vdW-DF2 (3%). In the 38 quickest of 64 cases that were repeated whole, r²SCAN+rVV10's values differed by a median 0.013 eV (1%). But three of those searches ended with another path or site, and had values up to fourfold, or 1.5 eV, apart. RPBE has no dispersion term, so can put a state that dispersion binds, as it does a large adsorbed molecule, far too high. The methods' agreement is therefore also counted without it. A value “on a cluster” is a hybrid's on the slab, corrected to the named method on a cluster that is cut from it, and so isn't independent of that hybrid's."], "members": [{"member": "SiCl₄", "r²SCAN+rVV10": -0.56, "CCSD(T) on a cluster": -0.74, "HSE06-D3(BJ)": -0.64, "rev-vdW-DF2": -0.52, "RPBE": 0.05, "ωB97M-V on a cluster": -0.69}, {"member": "SiH₂Cl₂", "r²SCAN+rVV10": -0.38, "CCSD(T) on a cluster": -0.54, "HSE06-D3(BJ)": -0.43, "rev-vdW-DF2": -0.37, "RPBE": 0.0, "ωB97M-V on a cluster": -0.49}, {"member": "Si₂Cl₆", "note": "Its own record lists a doubt.", "r²SCAN+rVV10": -0.64, "CCSD(T) on a cluster": -0.9, "HSE06-D3(BJ)": -0.79, "rev-vdW-DF2": -0.64, "RPBE": 0.06, "ωB97M-V on a cluster": -0.85}], "agreement": {"margin": 0.03, "all methods but CCSD(T) on a cluster and RPBE and ωB97M-V on a cluster": {"on_each_member's_sign": {"agree": 3, "disagree": 0}, "on_each_pair's_order": {"agree": 3, "disagree": 0}}, "all methods": {"on_each_member's_sign": {"agree": 0, "disagree": 2, "too_close_to_tell": 1}, "on_each_pair's_order": {"agree": 0, "disagree": 2, "too_close_to_tell": 1}}, "HSE06-D3(BJ) against r²SCAN+rVV10": {"on_each_member's_sign": {"agree": 3, "disagree": 0}, "on_each_pair's_order": {"agree": 3, "disagree": 0}, "mean_difference": -0.0933, "mean_absolute_difference_as_percent_of_the_mean_size": 17.7, "mean_absolute_difference_in_changes_between_members_as_percent_of_their_mean_size": 38.5}, "rev-vdW-DF2 against r²SCAN+rVV10": {"on_each_member's_sign": {"agree": 3, "disagree": 0}, "on_each_pair's_order": {"agree": 3, "disagree": 0}, "mean_difference": 0.0167, "mean_absolute_difference_as_percent_of_the_mean_size": 3.2, "mean_absolute_difference_in_changes_between_members_as_percent_of_their_mean_size": 15.4}, "CCSD(T) on a cluster against r²SCAN+rVV10": {"on_each_member's_sign": {"agree": 3, "disagree": 0}, "on_each_pair's_order": {"agree": 3, "disagree": 0}, "mean_difference": -0.2, "mean_absolute_difference_as_percent_of_the_mean_size": 38.0, "mean_absolute_difference_in_changes_between_members_as_percent_of_their_mean_size": 38.5}, "RPBE against r²SCAN+rVV10": {"on_each_member's_sign": {"agree": 0, "disagree": 2, "too_close_to_tell": 1}, "on_each_pair's_order": {"agree": 0, "disagree": 2, "too_close_to_tell": 1}, "mean_difference": 0.563, "mean_absolute_difference_as_percent_of_the_mean_size": 107.0, "mean_absolute_difference_in_changes_between_members_as_percent_of_their_mean_size": 123.1}, "ωB97M-V on a cluster against r²SCAN+rVV10": {"on_each_member's_sign": {"agree": 3, "disagree": 0}, "on_each_pair's_order": {"agree": 3, "disagree": 0}, "mean_difference": -0.15, "mean_absolute_difference_as_percent_of_the_mean_size": 28.5, "mean_absolute_difference_in_changes_between_members_as_percent_of_their_mean_size": 38.5}}}]}